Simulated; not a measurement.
{"formula": "MgAlON", "space_group": "Pca2_1", "property": "elastic stiffness", "method": {"name": "r²SCAN, from the stresses under strains of about 1% with the atoms relaxed, at 0 K", "program": "dft", "known_error": "In our tests of r²SCAN on semiconductors and insulators without moments, the bulk modulus was typically 6% from the measured one (167 crystals), and the shear modulus 4%, mostly too high (57)."}, "notes": ["The constants are the independent ones, in Voigt's notation, with x along a and y in the plane of a and b.", "The first three moduli are a polycrystal's, as Hill's means of Reuss's and Voigt's bounds, and they give the sound speeds and the Debye temperature. The hydrostatic bulk modulus is a single crystal's, in the limit of zero pressure. The minimum conductivity is Cahill's estimate of what vibrations alone would carry in the same solid fully disordered, at high temperature, and isn't the crystal's.", "An elastically stable crystal can still have unstable vibrations.", "The remaining notes are on the crystal's structure and ground state.", "The gap in r²SCAN is typically 20 to 30% too narrow, by our tests."], "structure": {"cell": {"a": 5.525, "b": 6.355, "c": 5.062}, "sites": [["Mg", "4a", 0.0829, 0.1343, 0], ["Al", "4a", 0.0867, 0.6143, 0.0067], ["O", "4a", 0.067, 0.1382, 0.6016], ["N", "4a", 0.0975, 0.6105, 0.6374]], "relaxed_in": "r²SCAN", "starting_structure": "a calculated one from the Open Quantum Materials Database"}, "values": {"bulk_modulus_GPa": 161, "shear_modulus_GPa": 83.6, "young_modulus_GPa": 214, "poisson_ratio": 0.28, "elastically_stable": true, "elastic_constants_GPa": {"C11": 294, "C12": 110, "C13": 101, "C22": 276, "C23": 96.2, "C33": 267, "C44": 77.5, "C55": 90.5, "C66": 74.6}, "density_g_per_cm3": 3.04, "hydrostatic_bulk_modulus_GPa": 161, "bulk_modulus_bounds_GPa": [161, 161], "shear_modulus_bounds_GPa": [83.3, 83.8], "universal_anisotropy_index": 0.04, "bulk_over_shear_modulus": 1.93, "young_moduli_along_x_y_z_GPa": [233, 220, 218], "linear_compressibilities_along_x_y_z_per_TPa": [1.83, 2.09, 2.31], "longitudinal_sound_speed_km_per_s": 9.47, "transverse_sound_speed_km_per_s": 5.24, "mean_sound_speed_km_per_s": 5.84, "debye_temperature_K": 780, "minimum_lattice_thermal_conductivity_W_per_m_K": 2.2}, "ground_state": {"method": "r²SCAN", "program": "dft", "energy_above_hull_meV_per_atom": 85, "magnetic_order": "none"}, "run_times": {"this_property": ["r²SCAN relaxation in a fixed cell for the elastic constants, 2 runs (16 atoms, 120 k-points, 5 steps): 3 to 4 s each on one H100 GPU.", "r²SCAN relaxation in a fixed cell for the elastic constants, 4 runs (16 atoms, 120 k-points, 5 steps): 22 s to 2.5 min each on 4 vCPUs, summing to 6.1 min.", "Together these used 25 vCPU-minutes and 7 s of an H100."]}}